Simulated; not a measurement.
{"series": "Rh(hfac)(CO)2* + O* → Rh(CF3C(O)CC(CF3)O)(CO)2* + OH* (hfac is hexafluoroacetylacetonate, C5HO2F6), on the clean faces of conductors", "what_changes": "the face", "about": "These values are gathered from the members' own records, and the series may have further members that aren't given here. A pair of members is compared in the methods that have both. The methods disagree on it if two put it in opposite orders, each by more than any stated margin, and it's otherwise too close to tell if one is within that margin. Signs are counted likewise. A percentage is null where the mean size is within the margin. Agreement between methods doesn't show that they're right.", "quantities": [{"quantity": "the reaction's energy, in eV", "methods_and_checks": ["Plane-wave PAW DFT. rev-vdW-DF2 made the structures and vibrations, from starts that learned potentials proposed, and r²SCAN+rVV10, optB88-vdW and RPBE are single points on those structures. optB88-vdW is close kin to rev-vdW-DF2, so their agreement shows little, and RPBE has no dispersion, so it binds large fragments too weakly. A star marks what is adsorbed. Each fragment is alone in its cell on a clean face, where a film that grows is crowded and rough. Energies are electronic, with no zero-point energy unless they say so. Against 9 binding energies of H, O and small molecules on Ru, Rh and Ir, derived from measurements, the mean absolute error was 0.33 eV (29% of the mean size) in rev-vdW-DF2, 0.49 (43%) in r²SCAN+rVV10, 0.33 (29%) in optB88-vdW and 0.29 (25%) in RPBE. In rev-vdW-DF2, all of them were too strong. RPBE's error is mostly that of NH₃ and two alkanes, which it binds too weakly or not at all. In rev-vdW-DF2, 7 differences between them of over 0.2 eV (0.61 on average) were 25% off, and 100% had the right sign. So rev-vdW-DF2 missed our pass mark (0.2 eV and 25%, with differences under 50% off and 85% right in sign). Trends between faces are barely tested. No measured case had a halogen, a precursor or a large ligand, or was on Mo or a compound. In all 26 whole reactions that were checked against tabulated enthalpies (of metal halides, carbonyls and RuO₄), all four methods put the way from the gaseous precursor to the film too far uphill, by a mean 1.6 to 1.9 eV a molecule (47% to 57% of the mean size). Their spread doesn't show this error, and how it's shared among the steps is unknown."], "members": [{"member": "Rh(100)", "rev-vdW-DF2": 0.28, "r²SCAN+rVV10": 0.31, "optB88-vdW": 0.33, "RPBE": 0.11}, {"member": "Rh(111)", "rev-vdW-DF2": 0.58, "r²SCAN+rVV10": 0.58, "optB88-vdW": 0.66, "RPBE": 0.55}, {"member": "Rh(211)", "rev-vdW-DF2": -0.12, "r²SCAN+rVV10": -0.1, "optB88-vdW": -0.06, "RPBE": -0.28}], "agreement": {"margin": 0.05, "all methods but RPBE": {"on_each_member's_sign": {"agree": 3, "disagree": 0}, "on_each_pair's_order": {"agree": 3, "disagree": 0}}, "all methods": {"on_each_member's_sign": {"agree": 3, "disagree": 0}, "on_each_pair's_order": {"agree": 3, "disagree": 0}}, "r²SCAN+rVV10 against rev-vdW-DF2": {"on_each_member's_sign": {"agree": 3, "disagree": 0}, "on_each_pair's_order": {"agree": 3, "disagree": 0}, "mean_difference": 0.0167, "mean_absolute_difference_as_percent_of_the_mean_size": 5.1, "mean_absolute_difference_in_changes_between_members_as_percent_of_their_mean_size": 4.3}, "optB88-vdW against rev-vdW-DF2": {"on_each_member's_sign": {"agree": 3, "disagree": 0}, "on_each_pair's_order": {"agree": 3, "disagree": 0}, "mean_difference": 0.0633, "mean_absolute_difference_as_percent_of_the_mean_size": 19.4, "mean_absolute_difference_in_changes_between_members_as_percent_of_their_mean_size": 4.3}, "RPBE against rev-vdW-DF2": {"on_each_member's_sign": {"agree": 3, "disagree": 0}, "on_each_pair's_order": {"agree": 3, "disagree": 0}, "mean_difference": -0.12, "mean_absolute_difference_as_percent_of_the_mean_size": 36.7, "mean_absolute_difference_in_changes_between_members_as_percent_of_their_mean_size": 20.0}}}, {"quantity": "the barrier, as the rise from the reactants to the highest of them, the top and the products, in eV", "methods_and_checks": ["Plane-wave PAW DFT. rev-vdW-DF2 made the structures and vibrations, from starts that learned potentials proposed, and r²SCAN+rVV10, optB88-vdW and RPBE are single points on those structures. optB88-vdW is close kin to rev-vdW-DF2, so their agreement shows little, and RPBE has no dispersion, so it binds large fragments too weakly. A star marks what is adsorbed. Each fragment is alone in its cell on a clean face, where a film that grows is crowded and rough. Energies are electronic, with no zero-point energy unless they say so. Against 15 barriers of small molecules on Ru, Rh, Ir and NiAl, derived from measurements (three are those of functionals that match molecular beams, one of them RPBE), the mean absolute error was 0.41 eV (46% of the mean size) in rev-vdW-DF2, 0.50 (55%) in r²SCAN+rVV10, 0.35 (39%) in optB88-vdW and 0.16 (18%) in RPBE. On average rev-vdW-DF2 put the 7 from the gas 0.56 eV (77%) too low, the 5 splittings on the surface 0.29 eV (31%) too low and the 3 recombinations 0.28 eV (22%) too high. In rev-vdW-DF2, 29 differences between them of over 0.2 eV (0.87 on average) were 58% off, and 86% had the right sign. So rev-vdW-DF2 missed our pass mark (0.2 eV and 25%, with differences under 50% off and 85% right in sign). RPBE met it. Trends between faces are barely tested. No measured case had a halogen, a precursor or a large ligand, or was on Mo or a silicide. In all 26 whole reactions that were checked against tabulated enthalpies (of metal halides, carbonyls and RuO₄), all four methods put the way from the gaseous precursor to the film too far uphill, by a mean 1.6 to 1.9 eV a molecule (47% to 57% of the mean size). Their spread doesn't show this error, and how it's shared among the steps is unknown."], "members": [{"member": "Rh(100)", "rev-vdW-DF2": 1.18, "r²SCAN+rVV10": 1.28, "optB88-vdW": 1.23, "RPBE": 1.24}, {"member": "Rh(111)", "rev-vdW-DF2": 1.87, "r²SCAN+rVV10": 2.07, "optB88-vdW": 1.89, "RPBE": 1.77}, {"member": "Rh(211)", "rev-vdW-DF2": 2.14, "r²SCAN+rVV10": 2.07, "optB88-vdW": 2.3, "RPBE": 2.82}], "agreement": {"margin": 0.05, "all methods but RPBE": {"on_each_member's_sign": {"agree": 3, "disagree": 0}, "on_each_pair's_order": {"agree": 2, "disagree": 0, "too_close_to_tell": 1}}, "all methods": {"on_each_member's_sign": {"agree": 3, "disagree": 0}, "on_each_pair's_order": {"agree": 2, "disagree": 0, "too_close_to_tell": 1}}, "r²SCAN+rVV10 against rev-vdW-DF2": {"on_each_member's_sign": {"agree": 3, "disagree": 0}, "on_each_pair's_order": {"agree": 2, "disagree": 0, "too_close_to_tell": 1}, "mean_difference": 0.0767, "mean_absolute_difference_as_percent_of_the_mean_size": 7.1, "mean_absolute_difference_in_changes_between_members_as_percent_of_their_mean_size": 28.1}, "optB88-vdW against rev-vdW-DF2": {"on_each_member's_sign": {"agree": 3, "disagree": 0}, "on_each_pair's_order": {"agree": 3, "disagree": 0}, "mean_difference": 0.0767, "mean_absolute_difference_as_percent_of_the_mean_size": 4.4, "mean_absolute_difference_in_changes_between_members_as_percent_of_their_mean_size": 14.6}, "RPBE against rev-vdW-DF2": {"on_each_member's_sign": {"agree": 3, "disagree": 0}, "on_each_pair's_order": {"agree": 3, "disagree": 0}, "mean_difference": 0.213, "mean_absolute_difference_as_percent_of_the_mean_size": 16.2, "mean_absolute_difference_in_changes_between_members_as_percent_of_their_mean_size": 81.2}}}]}